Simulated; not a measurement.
{"formula": "Ta2MoSeS5", "space_group": "Cm", "property": "a calculation that gave no result", "of": {"calculation": "a calculation of field gradients", "settings": {"element": "S", "spin_orbit": false}}, "method": {"name": "a calculation of field gradients, for the crystal as relaxed in r²SCAN+rVV10", "program": "dft"}, "caution": "The crystal's structure or ground state is in some doubt; see the notes after the results.", "structure": {"cell": {"a": 5.727, "b": 9.894, "c": 6.461, "beta": 107.04}, "sites": [["Ta", "4b", 0, 0.1681, 0], ["Mo", "2a", 0.4945, 0, 0.0013], ["Se", "2a", 0.9175, 0, 0.2773], ["S", "2a", 0.7462, 0, 0.7574], ["S", "4b", 0.2513, 0.1649, 0.7503], ["S", "4b", 0.4159, 0.1648, 0.2508]], "relaxed_in": "r²SCAN+rVV10", "starting_structure": "a calculated one, made by putting other elements into a structure from the Materials Project or the Crystallography Open Database and relaxing it with the learned potential PET-OMat"}, "ground_state": {"method": "r²SCAN+rVV10", "program": "dft", "energy_above_hull_meV_per_atom": 18, "magnetic_order": "antiferromagnetic"}, "notes_on_the_results": {"notes": ["The electrons settled in another state when they were calculated again.", "The remaining notes are on the crystal's structure and ground state.", "The crystal's relaxation moved far from the starting structure.", "Only some starts reach its moments, and DFT often gives such a metal moments that the real one lacks, so this one's may not be real.", "Spin–orbit coupling takes the ground state's density of states at the Fermi level from 0.44 to 0.58 per eV per atom.", "Spin–orbit coupling takes the ground state's largest spin moment from 0.37 to 0.13 μB."]}, "run_times": {"this_calculation": ["r²SCAN+rVV10 single point with electric field gradients, 3 runs (18 atoms, spin-polarised): from 2.7 min (288 k-points) to 7.9 min (576 k-points) on 16 vCPUs, summing to 15 min."]}}